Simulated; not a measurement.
{"formula": "Sr2Rh9B6", "space_group": "P6/mmm", "property": "electric field gradients and quadrupole couplings", "method": {"name": "r²SCAN", "program": "dft", "known_error": "In our tests on 74 crystals, 83 quadrupole couplings of various elements lay typically 10% from the measured ones, and within 25% four times in five, though small ones can be far off."}, "notes": ["The gradients are for atoms at rest. Vzz is the tensor's principal value of largest size. A coupling is the size of eQVzz/h, for the isotope's tabulated quadrupole moment Q (Stone, IAEA, INDC(NDS)-0833, 2021). A site's number counts its element's sites in the structure's order."], "caution": "Some of these results are doubtful; see the notes after them.", "structure": {"cell": {"a": 5.674, "c": 8.445}, "sites": [["Sr", "2e", 0, 0, 0.2102], ["Rh", "3f", 0.5, 0, 0], ["Rh", "6i", 0.5, 0, 0.3362], ["B", "2d", "1/3", "2/3", 0.5], ["B", "4h", "1/3", "2/3", 0.1676]], "relaxed_in": "r²SCAN", "starting_structure": "a guess, made by putting other elements into another crystal's structure, and relaxing or resizing it with learned potentials"}, "values": {"sites": {"Sr": {"Vzz_1e21_V_per_m2": 10.5, "asymmetry": 0.0, "isotope": "87Sr", "quadrupole_coupling_size_MHz": 77.1, "highest_NQR_line_MHz": 12.8}, "Rh1": {"Vzz_1e21_V_per_m2": 2.4, "asymmetry": 0.81}, "Rh2": {"Vzz_1e21_V_per_m2": 3.75, "asymmetry": 0.58}, "B1": {"Vzz_1e21_V_per_m2": 0.07, "asymmetry": 0.0, "Vzz_axis": "along c", "isotope": "11B", "quadrupole_coupling_size_MHz": 0.074, "highest_NQR_line_MHz": 0.037}, "B2": {"Vzz_1e21_V_per_m2": 0.16, "asymmetry": 0.0, "Vzz_axis": "along c", "isotope": "11B", "quadrupole_coupling_size_MHz": 0.153, "highest_NQR_line_MHz": 0.077}}}, "ground_state": {"method": "r²SCAN", "program": "dft", "energy_above_hull_meV_per_atom": 0, "magnetic_order": "none"}, "notes_on_the_results": {"notes": ["By Löwdin's projections, B1's p orbital along the axis of Vzz holds 0.79 electrons, and the two across it 0.83 each on average; B2's p orbital along the axis of Vzz holds 0.79 electrons, and the two across it 0.83 each on average. These counts move charge from anions to cations, so they compare only between sites with like neighbours, and to about 0.03 electron. In our tests an imbalance of under 0.2 electron followed the gradient poorly.", "At Sr, Rh1 and Rh2, a coarser mesh of k-points may change the gradient by up to a quarter, or by 0.04 × 10²¹ V/m² where it is small.", "Where the asymmetry is near 1, Vzz's sign and axis say little."]}, "run_times": {"this_property": ["r²SCAN single point with electric field gradients (17 atoms, 968 k-points): 11 s on 16 vCPUs (AMD EPYC).", "r²SCAN single point with electric field gradients (17 atoms, 486 k-points): 13 s on 4 vCPUs (AMD EPYC).", "r²SCAN single point (17 atoms, 486 k-points): 19 s on 4 vCPUs (AMD EPYC).", "Together these used 5.1 vCPU-minutes."]}}